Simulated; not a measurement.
{"material": "amorphous SiO₂/largely crystalline HfO₂ with an oxide layer of 50% Gd and 50% Sm, at 3.6×10¹⁴ cations/cm²", "family": "thinner and thicker dipole layers between amorphous silica and largely crystalline hafnia", "design": {"dopant": "Sm", "codopant": "Gd", "share": 50, "cations": 4}, "added_cations_1e14_per_cm2": {"Gd": 1.81, "Sm": 1.81}, "method": "Learned potentials made this structure. NEP89 quenched the two films, and PET-MAD relaxed them, and then, with every mass set to 25 u, melted the middle of the stack at 5000 K, held it at 3200 K for 4.5 ps, cooled it to 1400 K in 9 ps and then to 100 K, and relaxed it. r²SCAN in VASP at 420 eV (PAW, Γ point, dipole correction) then relaxed it for up to 12 steps, towards 0.12 eV/Å. Atoms tagged 0 stayed where the potentials put them, and those tagged 2 moved as one body. A threshold shift is the vacuum step of a blank, which is the same stack with a layer of HfO₂, less this stack's. The learned potential is poor for open 4f shells, so it melted Y in place of Gd, and only the DFT relaxation tells the two apart. There Gd is trivalent, with its 4f electrons held in the core, so their levels are left out of the gap. The learned potential is poor for open 4f shells, so it melted Y in place of Sm, and only the DFT relaxation tells the two apart. There Sm is trivalent, with its 4f electrons held in the core, so their levels are left out of the gap. Our DFT code has no PAW file of Eu, Gd or Yb with 4f in the core, so VASP calculated these cells. The undoped ones are our DFT code's. The blank's layer has as many cations as this one. What HSE06 adds to the blank is taken from a blank with eight. No cell was tested for whether bonds still join the silica to the hafnia.", "check_against_measurements": "At this dose the method failed its check. With La, Al and Y, mean shifts from the blank were 0.165 V off, where predicting no shift gives 0.166, though the three came out in the measured order. From the stack with no layer, which wasn't the check's zero, they were 0.05 V off. The measured values were interpolated or scaled from other doses, and the other elements and quantities are unchecked at this one. Measured with Gd alone, in other stacks: about −0.35 V from a cap of unknown dose, though +0.11 V without the gate's silicon overlayer (Caraveo-Frescas et al., Applied Physics Letters, 2012). No measured shift was compared for Sm.", "limits": "There is no silicon channel, gate metal or fixed charge, and the layer was put at the interface by hand. The potentials have no explicit long-range electrostatics. PET-MAD's energies favour large dipoles more than r²SCAN's do, so it probably exaggerates differences between layers. The slab's free faces can set its gap. The melt's height is fixed by an assumed volume for each oxide, which the added thickness mostly repeats.", "note": "This is one small glass. Its step scatters from glass to glass by 0.6 to 1.2 V, depending on the layer, so only the mean of many is a prediction. A state's shares are of its weight inside VASP's PAW spheres, and another division would give other shares.", "caution": "Some of these results are doubtful; see the notes after them.", "zero_of_the_shifts": "The blank only adds HfO₂ to HfO₂, which should shift nothing, yet its vacuum step lies 0.21 ± 0.05 V from that of the stack with no layer, for an unknown cause. So the zero of these shifts is unsure by about that much, and those from the blank were mostly more negative than the measured ones.", "threshold_shift_of_all_cells_V": {"mean": -0.301, "standard_error": 0.076, "cells": 128, "mean_from_the_stack_with_no_layer": -0.088}, "r2SCAN": {"vacuum_step_hafnia_less_silica_eV": -2.203, "slab_gap_eV": 3.584, "highest_filled_state_shares": {"O": 0.96, "Si": 0.01, "Hf": 0.01, "Sm": 0.03, "Gd": 0.0}, "lowest_empty_state_shares": {"O": 0.14, "Si": 0.0, "Hf": 0.86, "Sm": 0.0, "Gd": 0.0}, "threshold_shift_V": 0.874, "largest_force_left_eV_per_angstrom": 0.178, "dopants": {"Gd": {"effective_coordination_number": 5.81, "oxygen_bond_angstrom": 2.309, "share_of_its_oxygens_on_Si": 0.0, "share_of_its_oxygens_on_Hf": 1.0}, "Sm": {"effective_coordination_number": 6.37, "oxygen_bond_angstrom": 2.372, "share_of_its_oxygens_on_Si": 0.17, "share_of_its_oxygens_on_Hf": 0.83}}, "Si_O_Si_bridges": 46, "oxygens_on_one_Si": 4, "O_O_bonds": 0}, "structure_from_the_learned_potentials": {"cell_angstrom": [10.5, 10.5, 28.0], "elements": "O Si O O Si O O O Si O O O Si Si O O Si O O Si Si Si O O O O O O O Si Si O O Si O Si Si O Si O O O O O O O Si O O Si O Si O Si O Si O O O Si O O O Si O O Si Si O O O O O O Hf O O Hf O Hf O Hf O O Hf O O O O O O Hf O O Hf Hf O O Hf O Hf O O O O O O Hf Hf Hf O Hf O Hf Hf O Hf O O O O Hf O O O Hf Hf O O Hf O O O Hf O O Hf O O O Hf O O O O O Sm O Gd O O Sm O Gd", "tags": "1110100111100111100000000110110111001101000010001111101001101001000010112221222212112121221121211111221121111122211211221122122112221211122212211111111111", "positions_angstrom": [[0.204, 7.94, 12.455], [9.691, 8.798, 13.382], [5.977, 6.188, 9.143], [5.727, 4.44, 7.363], [4.214, 8.223, 11.664], [9.86, 3.636, 5.963], [4.069, 10.345, 7.702], [7.725, 7.758, 10.511], [0.029, 10.424, 11.265], [7.004, 3.968, 9.81], [8.117, 8.444, 13.071], [3.89, 1.062, 5.359], [5.192, 7.603, 6.147], [6.441, 1.002, 10.885], [1.074, 4.532, 9.976], [3.271, 5.686, 9.101], [1.661, 5.883, 9.253], [2.062, 2.992, 5.712], [9.553, 6.292, 6.121], [6.739, 4.906, 8.52], [4.602, 10.347, 6.156], [10.162, 10.208, 6.589], [0.714, 2.523, 7.899], [4.682, 3.587, 5.275], [3.867, 2.398, 7.618], [10.042, 8.448, 14.901], [1.584, 9.972, 11.281], [0.279, 1.008, 5.792], [9.009, 2.525, 8.942], [8.543, 8.66, 9.429], [3.622, 2.554, 5.998], [1.373, 7.136, 10.251], [2.92, 1.385, 12.648], [7.087, 8.495, 11.816], [6.201, 0.14, 6.324], [4.479, 6.776, 8.991], [1.428, 7.118, 11.866], [0.187, 1.359, 10.47], [4.22, 1.172, 8.644], [3.162, 1.083, 9.897], [7.399, 4.626, 5.387], [4.439, 8.884, 5.449], [8.222, 4.952, 7.834], [5.248, 6.187, 5.353], [5.675, 1.209, 9.431], [1.017, 6.368, 7.829], [5.783, 4.693, 5.77], [9.318, 7.638, 8.457], [3.371, 5.537, 19.069], [0.467, 4.253, 11.498], [4.074, 9.816, 11.747], [2.92, 0.399, 11.374], [9.947, 10.334, 12.793], [8.778, 4.847, 6.288], [6.834, 9.974, 11.217], [7.301, 9.563, 6.827], [8.658, 9.953, 6.048], [0.859, 3.227, 12.644], [5.668, 7.839, 12.297], [10.303, 7.266, 7.213], [7.818, 1.844, 11.046], [10.142, 0.188, 8.143], [4.367, 7.405, 7.518], [8.334, 3.158, 10.269], [7.586, 9.566, 8.429], [0.325, 8.695, 6.559], [10.347, 1.604, 8.91], [0.586, 2.57, 6.284], [9.337, 4.077, 11.187], [6.732, 8.081, 6.424], [9.564, 9.518, 10.341], [4.256, 7.905, 10.088], [8.706, 9.534, 20.71], [5.207, 6.811, 20.91], [1.708, 8.285, 22.296], [5.586, 1.523, 12.114], [3.449, 1.889, 22.719], [10.454, 0.448, 21.189], [5.2, 4.281, 20.713], [10.454, 5.697, 21.196], [5.102, 5.286, 17.06], [5.209, 8.284, 22.3], [3.509, 0.333, 18.994], [3.444, 8.344, 18.72], [6.955, 0.447, 21.197], [1.465, 5.483, 16.924], [6.953, 1.886, 22.724], [5.237, 8.011, 16.854], [10.457, 9.58, 22.663], [1.705, 6.81, 20.908], [1.404, 8.188, 17.113], [8.528, 9.499, 18.548], [1.704, 1.561, 20.904], [3.437, 5.677, 15.031], [8.701, 3.033, 22.3], [1.845, 9.588, 18.516], [8.994, 7.965, 17.365], [4.543, 3.875, 13.288], [4.533, 2.011, 13.622], [0.062, 2.773, 15.546], [1.701, 3.032, 22.297], [6.96, 9.58, 22.673], [8.306, 2.881, 17.193], [6.964, 5.146, 18.971], [3.457, 7.141, 22.719], [3.137, 3.12, 18.378], [5.124, 0.219, 16.808], [4.979, 4.216, 18.679], [10.314, 1.575, 17.045], [10.42, 7.006, 16.274], [10.454, 1.886, 22.72], [3.455, 5.697, 21.194], [8.706, 6.811, 20.909], [3.612, 1.573, 17.214], [1.593, 4.438, 18.587], [8.704, 1.564, 20.907], [8.852, 4.292, 18.587], [8.945, 5.455, 16.96], [3.459, 9.583, 22.671], [10.458, 7.138, 22.724], [1.721, 0.684, 17.093], [6.843, 1.434, 16.828], [5.212, 9.531, 20.714], [5.205, 1.56, 20.91], [6.908, 8.241, 18.817], [8.708, 8.284, 22.297], [6.954, 5.696, 21.198], [10.41, 5.502, 19.155], [6.931, 0.31, 18.898], [3.454, 0.447, 21.194], [6.945, 4.329, 22.674], [1.711, 9.532, 20.71], [3.55, 2.656, 15.489], [5.201, 3.035, 22.299], [5.524, 2.519, 17.876], [8.652, 0.325, 16.876], [5.213, 9.304, 18.44], [8.696, 4.283, 20.716], [6.959, 7.137, 22.725], [1.702, 4.282, 20.714], [5.069, 4.577, 15.073], [10.447, 4.329, 22.67], [3.45, 4.332, 22.671], [10.42, 10.424, 18.961], [1.11, 5.584, 12.318], [0.089, 2.98, 18.471], [3.352, 6.848, 17.016], [6.273, 2.38, 15.124], [6.983, 6.736, 17.116], [10.348, 5.568, 14.787], [6.874, 5.41, 15.078], [1.623, 4.283, 14.418], [2.937, 7.496, 12.363], [8.736, 4.186, 15.173]]}, "structure_after_r2SCAN": {"cell_angstrom": [10.5, 10.5, 28.0], "elements": "O Si O O Si O O O Si O O O Si Si O O Si O O Si Si Si O O O O O O O Si Si O O Si O Si Si O Si O O O O O O O Si O O Si O Si O Si O Si O O O Si O O O Si O O Si Si O O O O O O Hf O O Hf O Hf O Hf O O Hf O O O O O O Hf O O Hf Hf O O Hf O Hf O O O O O O Hf Hf Hf O Hf O Hf Hf O Hf O O O O Hf O O O Hf Hf O O Hf O O O Hf O O Hf O O O Hf O O O O O Sm O Gd O O Sm O Gd", "tags": "1110100111100111100000000110110111001101000010001111101001101001000010112221222212112121221121211111221121111122211211221122122112221211122212211111111111", "positions_angstrom": [[0.2, 8.089, 12.579], [9.575, 8.959, 13.347], [5.975, 6.184, 9.152], [5.727, 4.44, 7.363], [4.13, 8.245, 11.64], [9.86, 3.636, 5.963], [4.069, 10.345, 7.702], [7.605, 7.851, 10.49], [-0.024, 10.466, 11.228], [6.917, 3.912, 9.767], [8.04, 8.546, 13.0], [3.89, 1.062, 5.359], [5.192, 7.603, 6.147], [6.298, 1.122, 10.971], [1.067, 4.571, 9.977], [3.252, 5.717, 9.144], [1.645, 5.928, 9.265], [2.062, 2.992, 5.712], [9.553, 6.292, 6.121], [6.739, 4.906, 8.52], [4.602, 10.347, 6.156], [10.162, 10.208, 6.589], [0.714, 2.523, 7.899], [4.682, 3.587, 5.275], [3.867, 2.398, 7.618], [9.781, 8.754, 14.913], [1.505, 9.941, 11.192], [0.279, 1.008, 5.792], [8.942, 2.432, 8.938], [8.518, 8.659, 9.414], [3.622, 2.554, 5.998], [1.283, 7.184, 10.247], [2.686, 1.408, 12.566], [6.965, 8.585, 11.794], [6.201, 0.14, 6.324], [4.479, 6.776, 8.991], [1.303, 7.196, 11.864], [0.178, 1.408, 10.472], [4.22, 1.172, 8.644], [3.124, 1.069, 9.863], [7.399, 4.626, 5.387], [4.439, 8.884, 5.449], [8.222, 4.952, 7.834], [5.248, 6.187, 5.353], [5.642, 1.251, 9.46], [1.017, 6.368, 7.829], [5.783, 4.693, 5.77], [9.318, 7.638, 8.457], [2.33, 6.06, 18.908], [0.32, 4.321, 11.42], [3.966, 9.836, 11.764], [2.82, 0.397, 11.325], [9.87, 10.466, 12.74], [8.778, 4.847, 6.288], [6.652, 10.092, 11.33], [7.301, 9.563, 6.827], [8.658, 9.953, 6.048], [0.635, 3.329, 12.617], [5.577, 7.881, 12.307], [10.303, 7.266, 7.213], [7.717, 1.905, 11.136], [10.142, 0.188, 8.143], [4.367, 7.405, 7.518], [8.252, 3.124, 10.225], [7.586, 9.566, 8.429], [0.325, 8.695, 6.559], [10.347, 1.604, 8.91], [0.586, 2.57, 6.284], [9.231, 4.151, 11.018], [6.732, 8.081, 6.424], [9.499, 9.536, 10.35], [4.253, 7.934, 10.069], [7.662, 10.099, 20.524], [4.163, 7.376, 20.723], [0.664, 8.851, 22.109], [5.358, 1.769, 12.097], [2.405, 2.455, 22.533], [9.409, 1.014, 21.003], [4.156, 4.847, 20.527], [9.41, 6.263, 21.01], [4.024, 5.793, 16.877], [4.165, 8.85, 22.114], [2.506, 0.916, 18.834], [2.448, 8.937, 18.566], [5.911, 1.012, 21.01], [0.446, 5.901, 16.732], [5.908, 2.452, 22.538], [4.229, 8.585, 16.686], [9.413, 10.146, 22.476], [0.661, 7.376, 20.721], [0.232, 8.566, 17.342], [7.518, 9.946, 18.37], [0.659, 2.127, 20.717], [2.424, 6.146, 14.789], [7.657, 3.599, 22.114], [0.807, 10.125, 18.389], [7.933, 8.456, 17.102], [4.026, 4.249, 13.065], [4.143, 2.397, 13.449], [-0.995, 3.157, 15.447], [0.657, 3.598, 22.11], [5.916, 10.146, 22.486], [7.314, 3.304, 17.172], [5.919, 5.659, 18.799], [2.412, 7.706, 22.533], [2.106, 3.67, 18.101], [4.138, 0.737, 16.668], [3.946, 4.74, 18.489], [9.286, 2.033, 16.985], [9.415, 7.335, 16.247], [9.409, 2.451, 22.534], [2.41, 6.263, 21.008], [7.662, 7.377, 20.722], [2.64, 2.082, 17.022], [0.572, 4.939, 18.446], [7.66, 2.129, 20.721], [7.83, 4.785, 18.448], [7.895, 5.88, 16.815], [2.415, 10.148, 22.484], [9.414, 7.704, 22.537], [0.725, 1.196, 16.941], [5.887, 1.88, 16.772], [4.168, 10.097, 20.528], [4.161, 2.125, 20.724], [5.887, 8.767, 18.671], [7.664, 8.85, 22.111], [5.91, 6.262, 21.011], [9.38, 6.044, 18.963], [5.94, 0.815, 18.748], [2.41, 1.013, 21.007], [5.9, 4.894, 22.488], [0.667, 10.098, 20.523], [2.871, 3.193, 15.301], [4.157, 3.6, 22.112], [4.52, 3.042, 17.711], [7.656, 0.762, 16.747], [4.206, 9.848, 18.286], [7.651, 4.849, 20.53], [5.914, 7.702, 22.538], [0.657, 4.847, 20.527], [4.013, 5.066, 14.863], [9.402, 4.894, 22.484], [2.406, 4.898, 22.485], [9.378, 10.999, 18.805], [0.738, 5.714, 12.265], [-0.908, 3.506, 18.341], [2.306, 7.416, 16.818], [5.615, 2.702, 14.978], [5.943, 7.222, 16.93], [9.278, 5.967, 14.653], [5.838, 5.857, 15.002], [0.65, 4.621, 14.436], [2.852, 7.483, 12.309], [7.639, 4.57, 15.009]]}, "notes_on_the_results": {"known_limit": "Where our DFT code holds a lanthanide's 4f shell in the core, it uses pslibrary's PAW files with an added f projector. That projector was set by agreement with VASP, so a repeat in VASP isn't wholly independent. "}, "run_times": ["melt and quench of 2 cells with the learned potential PET-MAD, 64 runs (154 atoms): 2,703 to 4,880 s each on 4 vCPUs (AMD EPYC).", "r²SCAN relaxation in VASP, 128 runs (154 atoms): 825 to 3,685 s each on 16 vCPUs (AMD EPYC, Intel Xeon).", "HSE06 single point in VASP, 4 runs (154 atoms): 1,452 to 1,565 s each on 16 vCPUs (AMD EPYC)."]}